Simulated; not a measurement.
{"property": "hyperfine couplings of a paramagnetic defect, as ESR and ENDOR would see them", "host": "Hf₀.₅Zr₀.₅O₂ in hafnia's polar orthorhombic form, with Hf and Zr in alternate (001) planes", "formula": "HfZrO4", "defect": "C on a site of O next to Y on a site of Hf", "symbol": "C_O–Y_Hf", "charge": 0, "spin_S": "1/2", "lies_on": "site 4 of O's 4 kinds (2 Hf and 2 Zr at a mean 2.19 Å in the crystal)", "method": "Every coupling is calculated by DFT, and not measured, in the plane-wave PAW program VASP 6.6.1 (a patched build), with the tensors as in Szász, Hornos, Marsman and Gali (Phys. Rev. B 88, 075202). Each is under its method's name: the screened hybrid HSE06; DD-PBE0, an unscreened hybrid with a share of 1/ε∞ = 0.205 of exact exchange (with ε∞ from r²SCAN in our DFT code); the meta-GGA r²SCAN; or the GGA PBEsol. With less exact exchange a trapped carrier tends to spread further. The cell has 144 sites, on r²SCAN's lattice from our DFT code, with the Γ point alone, a cutoff of 400 eV and the PAW files C, Hf_sv, O, Y_sv and Zr_sv_GW. The starting structure and the spin came from an earlier search over sites, shapes and spins, in r²SCAN and HSE06 in our DFT code. HSE06 relaxed it at that spin, aiming at forces under 0.05 eV/Å. Each method was then made self-consistent at that one structure and spin, from HSE06's orbitals. The contact term includes VASP's perturbative term for the core's polarisation at C and O, which VASP finds with a GGA's potential in every method. It leaves out the frozen core's polarisation at Hf, Y and Zr. No quadrupole coupling is given for Hf, as the field gradient there depends too much on the PAW file or on spin–orbit coupling. The calculation is scalar-relativistic, with no spin–orbit coupling, and so has no g shift and no orbital term. It has no vibrations either. Nuclear spins, moments and abundances are from EasySpin's table, after Stone (IAEA INDC(NDS)-0658 and 0650).", "lab_check": "For nuclei other than transition-metal guests' own, the method passed its check against 73 measured couplings of 45 centres: HSE06's median error in a coupling's size was 7%, with 65 within 30%. DD-PBE0's was 7%, r²SCAN's 10% and PBEsol's 19%. HSE06's median error in 16 measured quadrupole couplings' sizes was 8%, and 58 of 71 centres had the point group of their source's model. Signs weren't checked, and many of the measured values were read from abstracts or from others' tables. Another 8 measured centres have no finished calculation.", "known_error": "In tests in HSE06 on a few centres, the largest coupling of the atom with the most spin changed by up to 7% in a cell twice as large (5 centres, in SiC, AlN, Si₃N₄ and HfO₂), by up to 3% with a higher cutoff and finer grids (9 centres), and by under 1% when relaxed further (10). In the first two of those tests, weaker couplings changed by up to 11% and 6%. All of those were at the Γ point. For five more centres in smaller cells of InGaZnO₄, In₂O₃ and ZnO, three of them at a mean-value point, the higher cutoff and finer grids changed none by over 4%. In narrower gaps the spin reaches further, and the errors are larger: for Se⁺ in Si, in PBEsol, 512 sites on a mesh changed the nearest Si's coupling by about 20%, and a weaker one by over a factor of two. Each PAW file was tested on a few small radicals or free ions, against all-electron X2C in PySCF in the same functional, with the coupling's operator by our own code. Each isotope below has VASP's error in a for the worst test with s-like spin, and for the worst with pure p or d spin, whose a comes from polarisation alone, where there was such a test. Those errors are percentages of the all-electron HSE06 value, and a positive one lies on the side away from zero. With p or d spin, much of r²SCAN's and PBEsol's difference from HSE06 in a is this error in the core's treatment, so b and the atoms' spins compare the functionals more fairly. The field gradients weren't tested in that way. Quadrupole couplings of B, Zn, Ga, Ge and In may be somewhat off. Searching 61 defects again, with three times the random moves, found a lower state at 7 of their 183 stable charges (4%).", "definitions": "Couplings are for H = S·A·I, with the state's whole spin S, and include the sign of the isotope's magnetic moment. The isotropic part a is the contact term. The axial part b is half of the dipolar principal value of largest size, so an axial tensor has a + 2b along its axis and a − b across it. At g = 2, 28.0 MHz splits a line by 1 mT. Vzz is the electric field gradient's principal value of largest size, and η is |Vxx − Vyy|/|Vzz|. In the methods other than HSE06, b and Vzz are from the principal values whose axes lie nearest to HSE06's. An atom's spin is the net spin, in electrons, of all the space that is nearer to it than to any other atom, so a vacancy's is shared among its neighbours. The parts by angular momentum are those within its PAW sphere, which misses much of a diffuse orbital and can take in some of a neighbour's. Places are in Å from the defect's middle. They and the axes are in the Cartesian frame of the primitive cell below. A small v is a vacancy.", "notes": ["In the search this charge was never the lowest, at any Fermi level in the gap, so it would be seen only out of equilibrium, as after light or irradiation.", "A small a of Zr is rough, and wasn't used in finding the point group. The couplings were calculated with VASP's fine grid doubled. "], "structure_in_HSE06": {"in_words": "One Y lies on a 7-fold site of Hf, with 7 O at 2.16 to 3.02 Å and 1 C at 2.61 Å. One C lies 0.56 Å from a 4-fold site of O, with 1 O at 1.43 Å, 2 Zr at 2.22 to 2.25 Å, 1 Hf at 2.41 Å and 1 Y at 2.61 Å. Those two atoms are 2.61 Å apart.", "atoms_as_element_x_y_z_spin": ["Y -0.65 -0.76 -0.83 0.03", "C 0.65 0.76 0.83 0.66", "O 0.58 0.78 2.27 0.11", "O -1.55 -2.49 -1.76 0.00", "Zr -1.18 1.81 1.53 0.00", "O -2.17 0.39 0.33 0.01", "Zr 1.90 -0.91 1.68 0.01", "O 0.05 -1.78 1.05 0.04", "O 0.51 0.72 -2.13 0.00", "O 1.17 -1.80 -1.76 0.00", "Hf 2.05 1.64 -0.91 0.05", "O -2.26 0.36 -2.28 0.00", "O 2.56 2.66 0.87 0.04", "O 3.34 0.28 0.31 0.00", "O -0.15 3.46 0.89 0.01"]}, "spin_on_all_atoms_by_element": {"HSE06": {"C": 0.66, "Hf": 0.07, "O": 0.23, "Y": 0.03, "Zr": 0.01}, "DD-PBE0": {"C": 0.65, "Hf": 0.07, "O": 0.24, "Y": 0.03, "Zr": 0.02}, "r²SCAN": {"C": 0.65, "Hf": 0.07, "O": 0.24, "Y": 0.03, "Zr": 0.01}, "PBEsol": {"C": 0.6, "Hf": 0.07, "O": 0.27, "Y": 0.03, "Zr": 0.03}}, "isotopes": {"¹³C": {"I": "1/2", "γ/2π_MHz/T": 10.708, "natural_abundance_percent": 1.07, "tests_on_radicals": {"with s-like spin": {"all_electron_a_in_HSE06_MHz": 288, "VASP's_error_percent": {"HSE06": 1, "r²SCAN": 9, "PBEsol": 5}}, "with pure p spin": {"all_electron_a_in_HSE06_MHz": 83.2, "VASP's_error_percent": {"HSE06": 5, "r²SCAN": 40, "PBEsol": 19}}, "VASP's_error_in_b_in_HSE06_percent": 3}}, "⁸⁹Y": {"I": "1/2", "γ/2π_MHz/T": -2.095, "natural_abundance_percent": 100.0, "tests_on_radicals": {"with pure d spin": "none", "with s-like spin": {"all_electron_a_in_HSE06_MHz": -782, "VASP's_error_percent": {"HSE06": 3, "r²SCAN": 4, "PBEsol": 3}}, "VASP's_error_in_b_in_HSE06_percent": 8}}, "¹⁷⁷Hf": {"I": "7/2", "γ/2π_MHz/T": 1.728, "Q_barn": 3.37, "natural_abundance_percent": 18.6, "tests_on_radicals": {"with pure d spin": "none", "with s-like spin": {"all_electron_a_in_HSE06_MHz": 511, "VASP's_error_percent": {"HSE06": 10, "r²SCAN": 10, "PBEsol": 12}}, "VASP's_error_in_b_in_HSE06_percent": -7}}, "¹⁷O": {"I": "5/2", "γ/2π_MHz/T": -5.774, "Q_barn": -0.0256, "natural_abundance_percent": 0.038, "tests_on_radicals": {"with s-like spin": {"all_electron_a_in_HSE06_MHz": -275, "VASP's_error_percent": {"HSE06": 3, "r²SCAN": 15, "PBEsol": 6}}, "with pure p spin": {"all_electron_a_in_HSE06_MHz": -58.8, "VASP's_error_percent": {"HSE06": 5, "r²SCAN": 69, "PBEsol": 19}}, "VASP's_error_in_b_in_HSE06_percent": 2}}, "⁹¹Zr": {"I": "5/2", "γ/2π_MHz/T": -3.975, "Q_barn": -0.176, "natural_abundance_percent": 11.22, "tests_on_radicals": {"with pure d spin": {"all_electron_a_in_HSE06_MHz": 241, "VASP's_error_percent": {"HSE06": 16, "r²SCAN": 58}}, "with s-like spin": {"all_electron_a_in_HSE06_MHz": -255, "VASP's_error_percent": {"HSE06": -12, "r²SCAN": -9, "PBEsol": -10}}, "VASP's_error_in_b_in_HSE06_percent": 0}}}, "about_the_shells": "No symmetry was imposed on the runs. The approximate point group has those of the crystal's operations that keep the nearby atoms within 0.07 Å (0.2 Å in a flexible network, if its bonds match), and the main spins and their couplings within 15%, in HSE06 or on a mesh if one was run. Spins and tensors are averaged over it, since the supercell and its k-point often have less symmetry than the defect. Where they split like nuclei by more than that, the group found is too low. A shell is the nuclei of one element that lie about as far from the defect's middle and whose principal values match within about 5% of the largest, by symmetry or by chance. Its values are their mean, and its place, neighbours and axis are those of one of them. Only the defect's own atoms, those with the most spin and the most strongly coupled are given, and none that lies nearly as close to the defect's image in the next cell. The values are for one frozen structure, whose spin can be gathered on fewer atoms than ESR finds. A real centre that hops or tunnels between like distortions shows their average, and one on another of the host's sites may differ.", "approximate_point_group": "C1", "shells": [{"nucleus": "¹³C", "count": 1, "role": "the defect's own and the one with the most spin in HSE06", "place_Å": "0.65 0.76 0.83", "neighbours": "1 O at 1.43 Å, 2 Zr at 2.22 to 2.25 Å, 1 Hf at 2.41 Å and 1 Y at 2.61 Å", "spin_on_each_atom": {"HSE06": 0.66, "DD-PBE0": 0.652, "r²SCAN": 0.654, "PBEsol": 0.596}, "spin_in_its_sphere_in_HSE06": {"s": 0.02, "p": 0.344}, "isotropic_a_MHz": {"HSE06": 59.8, "DD-PBE0": 56.3, "r²SCAN": 121, "PBEsol": 45.6}, "core's_part_of_a_in_HSE06_MHz": -73.7, "axial_b_MHz": {"HSE06": 63.8, "DD-PBE0": 63.2, "r²SCAN": 65.9, "PBEsol": 56.7}, "principal_values_in_HSE06_MHz": [187, -6.83, -1.07], "axis_of_b_in_HSE06": "0.63 0.78 -0.01"}, {"nucleus": "⁸⁹Y", "count": 1, "role": "the defect's own", "place_Å": "-0.65 -0.76 -0.83", "from_the_nearest_atom_with_the_most_spin_Å": 2.61, "neighbours": "7 O at 2.16 to 3.02 Å and 1 C at 2.61 Å", "spin_on_each_atom": {"HSE06": 0.027, "DD-PBE0": 0.027, "r²SCAN": 0.026, "PBEsol": 0.028}, "spin_in_its_sphere_in_HSE06": {"s": 0.002, "p": 0.016, "d": 0.021, "f": 0.005}, "isotropic_a_MHz": {"HSE06": -10.7, "DD-PBE0": -10.4, "r²SCAN": -10.0, "PBEsol": -8.55}, "axial_b_MHz": {"HSE06": -2.82, "DD-PBE0": -2.83, "r²SCAN": -2.9, "PBEsol": -2.74}, "principal_values_in_HSE06_MHz": [-16.3, -7.94, -7.74], "axis_of_b_in_HSE06": "0.53 0.66 0.53"}, {"nucleus": "¹⁷⁷Hf", "count": 1, "place_Å": "2.05 1.64 -0.91", "from_the_nearest_atom_with_the_most_spin_Å": 2.41, "neighbours": "6 O at 2.07 to 2.24 Å and 1 C at 2.41 Å", "spin_on_each_atom": {"HSE06": 0.05, "DD-PBE0": 0.051, "r²SCAN": 0.049, "PBEsol": 0.053}, "spin_in_its_sphere_in_HSE06": {"s": 0.002, "p": 0.004, "d": 0.036}, "isotropic_a_MHz": {"HSE06": 67.7, "DD-PBE0": 67.4, "r²SCAN": 61.6, "PBEsol": 63.8}, "axial_b_MHz": {"HSE06": 6.52, "DD-PBE0": 6.54, "r²SCAN": 5.87, "PBEsol": 6.29}, "principal_values_in_HSE06_MHz": [80.7, 61.8, 60.5], "axis_of_b_in_HSE06": "0.71 0.20 -0.67"}, {"nucleus": "¹⁷O", "count": 1, "place_Å": "0.58 0.78 2.27", "from_the_nearest_atom_with_the_most_spin_Å": 1.43, "neighbours": "1 C at 1.43 Å, 2 Zr at 2.17 to 2.22 Å and 2 Hf at 2.58 to 2.73 Å", "spin_on_each_atom": {"HSE06": 0.106, "DD-PBE0": 0.107, "r²SCAN": 0.105, "PBEsol": 0.112}, "spin_in_its_sphere_in_HSE06": {"s": 0.002, "p": 0.076}, "isotropic_a_MHz": {"HSE06": -11.7, "DD-PBE0": -10.6, "r²SCAN": -22.4, "PBEsol": -4.54}, "core's_part_of_a_in_HSE06_MHz": 14.3, "axial_b_MHz": {"HSE06": -18.6, "DD-PBE0": -18.6, "r²SCAN": -17.5, "PBEsol": -18.4}, "principal_values_in_HSE06_MHz": [-49.0, 7.94, 5.8], "axis_of_b_in_HSE06": "0.60 0.78 0.17", "quadrupole_coupling_eQVzz/h_MHz": {"HSE06": -7.61, "DD-PBE0": -7.56, "r²SCAN": -7.64, "PBEsol": -7.04}, "η_in_HSE06": 0.13}, {"nucleus": "¹⁷O", "count": 1, "place_Å": "0.05 -1.78 1.05", "from_the_nearest_atom_with_the_most_spin_Å": 2.62, "neighbours": "2 Zr at 1.99 to 2.15 Å and 1 Y at 2.25 Å", "spin_on_each_atom": {"HSE06": 0.036, "DD-PBE0": 0.036, "r²SCAN": 0.036, "PBEsol": 0.04}, "spin_in_its_sphere_in_HSE06": {"s": 0.002, "p": 0.024}, "isotropic_a_MHz": {"HSE06": -17.3, "DD-PBE0": -16.8, "r²SCAN": -19.2, "PBEsol": -14.0}, "core's_part_of_a_in_HSE06_MHz": 3.87, "axial_b_MHz": {"HSE06": -5.23, "DD-PBE0": -5.27, "r²SCAN": -5.5, "PBEsol": -5.58}, "principal_values_in_HSE06_MHz": [-27.8, -12.2, -12.0], "axis_of_b_in_HSE06": "0.13 0.96 -0.24", "quadrupole_coupling_eQVzz/h_MHz": {"HSE06": 1.11, "DD-PBE0": 1.07, "r²SCAN": 0.99, "PBEsol": 0.89}, "η_in_HSE06": 0.99}, {"nucleus": "¹⁷O", "count": 1, "place_Å": "2.56 2.66 0.87", "from_the_nearest_atom_with_the_most_spin_Å": 2.69, "neighbours": "2 Zr at 2.03 to 2.17 Å and 1 Hf at 2.11 Å", "spin_on_each_atom": {"HSE06": 0.036, "DD-PBE0": 0.036, "r²SCAN": 0.037, "PBEsol": 0.04}, "spin_in_its_sphere_in_HSE06": {"s": 0.001, "p": 0.023}, "isotropic_a_MHz": {"HSE06": -12.1, "DD-PBE0": -11.7, "r²SCAN": -14.3, "PBEsol": -8.97}, "core's_part_of_a_in_HSE06_MHz": 3.9, "axial_b_MHz": {"HSE06": -5.14, "DD-PBE0": -5.18, "r²SCAN": -5.39, "PBEsol": -5.41}, "principal_values_in_HSE06_MHz": [-22.4, -7.02, -6.93], "axis_of_b_in_HSE06": "0.72 0.68 -0.14", "quadrupole_coupling_eQVzz/h_MHz": {"HSE06": 1.47, "DD-PBE0": 1.4, "r²SCAN": 1.29, "PBEsol": 1.04}, "η_in_HSE06": 0.41}, {"nucleus": "¹⁷O", "count": 1, "place_Å": "-2.17 0.39 0.33", "from_the_nearest_atom_with_the_most_spin_Å": 2.89, "neighbours": "2 Zr at 2.10 to 2.17 Å, 1 Hf at 2.18 Å and 1 Y at 2.23 Å", "spin_on_each_atom": {"HSE06": 0.015, "DD-PBE0": 0.015, "r²SCAN": 0.015, "PBEsol": 0.017}, "spin_in_its_sphere_in_HSE06": {"s": 0.001, "p": 0.009}, "isotropic_a_MHz": {"HSE06": -6.0, "DD-PBE0": -5.87, "r²SCAN": -6.9, "PBEsol": -5.25}, "core's_part_of_a_in_HSE06_MHz": 1.47, "axial_b_MHz": {"HSE06": -2.17, "DD-PBE0": -2.19, "r²SCAN": -2.36, "PBEsol": -2.27}, "principal_values_in_HSE06_MHz": [-10.3, -3.88, -3.79], "axis_of_b_in_HSE06": "0.95 -0.08 0.31", "quadrupole_coupling_eQVzz/h_MHz": {"HSE06": -1.48, "DD-PBE0": -1.46, "r²SCAN": -1.45, "PBEsol": -1.36}, "η_in_HSE06": 0.81}, {"nucleus": "⁹¹Zr", "count": 1, "place_Å": "-0.94 -3.42 1.58", "from_the_nearest_atom_with_the_most_spin_Å": 4.54, "neighbours": "7 O at 1.99 to 2.28 Å", "spin_on_each_atom": {"HSE06": 0.005, "DD-PBE0": 0.005, "r²SCAN": 0.005, "PBEsol": 0.006}, "spin_in_its_sphere_in_HSE06": {"s": 0.001, "d": 0.004}, "isotropic_a_MHz": {"HSE06": -5.76, "DD-PBE0": -5.8, "r²SCAN": -5.92, "PBEsol": -5.95}, "axial_b_MHz": {"HSE06": -0.95, "DD-PBE0": -0.98, "r²SCAN": -0.99, "PBEsol": -1.2}, "principal_values_in_HSE06_MHz": [-7.66, -4.9, -4.71], "axis_of_b_in_HSE06": "0.64 0.75 -0.19", "quadrupole_coupling_eQVzz/h_MHz": {"HSE06": -30.4, "DD-PBE0": -30.3, "r²SCAN": -29.6, "PBEsol": -29.9}, "η_in_HSE06": 0.99}], "agreement_between_methods": {"about": "Each is against HSE06. The overlap is 1 − Σ|s − s′|/Σ(|s| + |s′|) over all atoms, and is 1 where their spins are the same. The counts and the mean are over the shells above that have a principal value of 5 MHz or more in HSE06, and the mean is of the changes' sizes, in the principal value whose axis lies nearest to that of HSE06's largest. DD-PBE0 has nearly HSE06's share of exact exchange in this host, so their agreement is little test.", "DD-PBE0": {"overlap_of_the_atoms'_spins": 0.99, "shells_with_the_same_sign_of_a": "8 of 8", "same_strongest_shell": true, "mean_change_in_the_largest_principal_value_percent": 1}, "r²SCAN": {"overlap_of_the_atoms'_spins": 0.99, "shells_with_the_same_sign_of_a": "8 of 8", "same_strongest_shell": true, "mean_change_in_the_largest_principal_value_percent": 13}, "PBEsol": {"overlap_of_the_atoms'_spins": 0.94, "shells_with_the_same_sign_of_a": "8 of 8", "same_strongest_shell": true, "mean_change_in_the_largest_principal_value_percent": 11}}, "host_crystal": {"space_group": "Pc", "primitive_cell_Å": ["0.0000 5.0511 0.0000", "-0.0077 0.0000 5.0781", "5.2654 0.0000 -0.0080"], "supercell_matrix": [[-2, 1, -1], [1, -2, -1], [-1, -2, 1]], "nearest_image_Å": 12.5}, "run_times": ["a rough start in PBEsol or PBEsol+U, an HSE06 relaxation, and the couplings in HSE06 and then in the three other methods, in VASP (144 atoms): 10,210 s on 16 vCPUs (Intel Xeon)."]}